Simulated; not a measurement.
{"formula": "CaAuF4", "space_group": "I4/mcm", "property": "effective masses", "method": {"name": "r²SCAN without spin–orbit coupling or phonons, as the bare bands' conductivity masses, averaged over each edge's carriers at 300 K", "program": "The DFT code and BoltzTraP2 26.3.1"}, "notes": ["A carrier's mass is the harmonic mean over directions.", "The distance to the next band is the least at one k-point, among the states within 0.1 eV of the edge.", "Spin–orbit coupling on its heavy atoms can change the masses markedly.", "Spin–orbit coupling splits a degenerate valence top, and can make the holes' density-of-states mass lighter.", "The moments are held in their order, which a real crystal may have lost at 300 K. Another order, even of nearly the same energy, can halve or double a heavy mass.", "Values are capped at 50 mₑ. A heavier mass is only rough, and the interpolation's noise can make it far too light.", "The remaining notes are on the crystal's structure and ground state.", "With spin–orbit coupling a gap in r²SCAN is usually too narrow, so it needn't be nearer the real one than the gap without.", "r²SCAN can choose the wrong magnetic order, or give one to a crystal that really has none."], "caution": "Some of these results are doubtful; see the notes after them.", "structure": {"cell": {"a": 5.525, "c": 11.099}, "sites": [["Ca", "4a", 0, 0, 0.25], ["Au", "4d", 0, 0.5, 0], ["F", "16l", 0.1859, 0.6859, 0.1388]], "relaxed_in": "r²SCAN", "starting_structure": "a calculated one from the Alexandria database"}, "values": {"electron_mass_mₑ": 36, "electron_masses_by_direction_mₑ": {"in the ab plane": "over 50", "along c": 19}, "electron_density_of_states_mass_mₑ": 31, "effective_density_of_conduction_states_at_300_K_per_cm3": 4.4e+21, "distance_to_the_next_conduction_band_of_its_spin_eV": 0.0, "hole_mass_mₑ": "over 50", "hole_masses_by_direction_mₑ": {"in the ab plane": "over 50", "along c": "over 50"}, "hole_density_of_states_mass_mₑ": 27, "effective_density_of_valence_states_at_300_K_per_cm3": 3.5e+21, "distance_to_the_next_valence_band_of_its_spin_eV": 0.0}, "ground_state": {"method": "r²SCAN", "program": "dft", "energy_above_hull_meV_per_atom": 63, "magnetic_order": "antiferromagnetic"}, "notes_on_the_results": {"notes": ["Electrons: 66 mₑ in the ab plane and 18.7 along c, with a harmonic mean of 35.8. Their density-of-states mass, with all bands and valleys, is 31.1 mₑ. At the edge's own wavevector, the next band of its spin lies 0.01 eV higher. Among the states within 0.1 eV of the edge, that vertical distance falls to zero.", "Holes: 54 mₑ in the ab plane and 50 along c, with a harmonic mean of 52. Their density-of-states mass, with all bands and valleys, is 26.8 mₑ. Two bands of one spin meet at the edge, to within 5 meV.", "The gap of these bands, 1.51 eV, is well under HSE06's, 3.09, so their edges may be other states than the real ones, or have other shapes.", "The magnetic cell is twice as large as the crystal's primitive cell. That folds the bands, so the next band can be the same one, brought from another wavevector.", "The remaining notes are on the crystal's structure and ground state.", "Without a U, the gap in r²SCAN of a compound with moments on an open d shell can be several times too narrow."], "on_the_method": {"known_error": "We have no test on magnets or on bands as narrow as its electrons' and holes', whose masses depend strongly on the functional, and whose real carriers often hop as small polarons."}}, "run_times": {"this_property": ["r²SCAN single point with band energies, 5 runs (24 atoms, 128 k-points, spin-polarised): from 14 s (bands at 1 k-point) to 1.9 min (bands at 320 k-points) on 16 vCPUs (AMD EPYC), summing to 4.8 min.", "BoltzTraP2, band interpolation and Boltzmann transport (24 atoms, 8 bands, 65 irreducible k-points): 4 s on 4 vCPUs (AMD EPYC).", "Together these used 77 vCPU-minutes."]}}